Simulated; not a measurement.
{"series": "Fluorite oxides with 1 Mg on cation sites and 2 Ta on cation sites, in a cell of 32 formula units, stress-free", "what_changes": "the host", "about": "These values are gathered from the members' own records, and the series may have further members that aren't given here. A pair of members is compared in the methods that have both. The methods disagree on it if two put it in opposite orders, each by more than any stated margin, and it's otherwise too close to tell if one is within that margin. Signs are counted likewise. A percentage is null where the mean size is within the margin. Agreement between methods doesn't show that they're right.", "quantities": [{"quantity": "the monoclinic (P2₁/c) phase's energy over the polar phase's, in meV per formula unit", "methods_and_checks": ["DFT, from structures that the learned potential PET-MAD proposed. Each semilocal functional has its own relaxations, and any other method is a single point on those of r²SCAN+rVV10. The nearest checks against measurements follow, for r²SCAN+rVV10. The tetragonal phase's energy over the monoclinic's at 0 K, against the heats of that change in hot HfO2 and ZrO2: 28% too high on 2 values (mark 30%); the change is 98% off. This missed our marks. Whether the dopants with which one lab found a high remanent polarisation (Y, La, Sr, Ba, Nd, Sm and Er) favour polar over monoclinic HfO2, at 6.25%, more than those with a low one (Al, Ga, In, Mg, Co and Ni): 42 of 42 pairs go the right way. This met our marks. The order within either group wasn't tested. Which way HfO2's phases move with more Y, Sr, Ba, Mg or Ce, against experiment: 5 of 6 go the right way. This met our marks. The wrong one is Mg's."], "members": [{"member": "Hf0.5Zr0.5O2", "r²SCAN+rVV10": -38.2, "r²SCAN": -54.6, "PBEsol": -55.3, "LDA": -43.1, "HSE06": -64.6}, {"member": "HfO2", "r²SCAN+rVV10": -43.3, "r²SCAN": -60.3, "PBEsol": -59.3, "LDA": -48.4, "HSE06": -68.1}, {"member": "ZrO2", "r²SCAN+rVV10": -33.4, "r²SCAN": -49.2, "PBEsol": -51.3, "LDA": -38.4, "HSE06": -60.8}], "agreement": {"margin": 2.0, "all methods": {"on_each_member's_sign": {"agree": 3, "disagree": 0}, "on_each_pair's_order": {"agree": 3, "disagree": 0}}, "r²SCAN against r²SCAN+rVV10": {"on_each_member's_sign": {"agree": 3, "disagree": 0}, "on_each_pair's_order": {"agree": 3, "disagree": 0}, "mean_difference": -16.4, "mean_absolute_difference_as_percent_of_the_mean_size": 42.8, "mean_absolute_difference_in_changes_between_members_as_percent_of_their_mean_size": 12.1}, "PBEsol against r²SCAN+rVV10": {"on_each_member's_sign": {"agree": 3, "disagree": 0}, "on_each_pair's_order": {"agree": 3, "disagree": 0}, "mean_difference": -17.0, "mean_absolute_difference_as_percent_of_the_mean_size": 44.4, "mean_absolute_difference_in_changes_between_members_as_percent_of_their_mean_size": 19.2}, "LDA against r²SCAN+rVV10": {"on_each_member's_sign": {"agree": 3, "disagree": 0}, "on_each_pair's_order": {"agree": 3, "disagree": 0}, "mean_difference": -5.0, "mean_absolute_difference_as_percent_of_the_mean_size": 13.1, "mean_absolute_difference_in_changes_between_members_as_percent_of_their_mean_size": 2.0}, "HSE06 against r²SCAN+rVV10": {"on_each_member's_sign": {"agree": 3, "disagree": 0}, "on_each_pair's_order": {"agree": 3, "disagree": 0}, "mean_difference": -26.2, "mean_absolute_difference_as_percent_of_the_mean_size": 68.4, "mean_absolute_difference_in_changes_between_members_as_percent_of_their_mean_size": 26.3}}}, {"quantity": "the tetragonal (P4₂/nmc) phase's energy over the polar phase's, in meV per formula unit", "methods_and_checks": ["DFT, from structures that the learned potential PET-MAD proposed. Each semilocal functional has its own relaxations, and any other method is a single point on those of r²SCAN+rVV10. The nearest checks against measurements follow, for r²SCAN+rVV10. The tetragonal phase's energy over the monoclinic's at 0 K, against the heats of that change in hot HfO2 and ZrO2: 28% too high on 2 values (mark 30%); the change is 98% off. This missed our marks. Whether the dopants with which one lab found a high remanent polarisation (Y, La, Sr, Ba, Nd, Sm and Er) favour polar over monoclinic HfO2, at 6.25%, more than those with a low one (Al, Ga, In, Mg, Co and Ni): 42 of 42 pairs go the right way. This met our marks. The order within either group wasn't tested. Which way HfO2's phases move with more Y, Sr, Ba, Mg or Ce, against experiment: 5 of 6 go the right way. This met our marks. The wrong one is Mg's."], "members": [{"member": "Hf0.5Zr0.5O2", "note": "Its own record lists a doubt. The cell that is listed as tetragonal is so only on average. It has distorted with the cell's own period, and only 62% of the Hf and Zr that could have eight bonds keep them. An undistorted tetragonal phase would lie higher.", "r²SCAN+rVV10": 47.6, "r²SCAN": 46.9, "PBEsol": 44.2, "LDA": 38.8, "HSE06": 44.8}, {"member": "HfO2", "note": "Its own record lists a doubt. In r²SCAN, the tetragonal phase relaxed to a structure nearer to the polar phase.", "r²SCAN+rVV10": 70.5, "PBEsol": 65.5, "LDA": 63.1, "HSE06": 64.4}, {"member": "ZrO2", "r²SCAN+rVV10": 26.7, "r²SCAN": 28.8, "PBEsol": 26.7, "LDA": 13.3, "HSE06": 30.5}], "agreement": {"margin": 2.0, "all methods": {"on_each_member's_sign": {"agree": 3, "disagree": 0}, "on_each_pair's_order": {"agree": 3, "disagree": 0}}, "PBEsol against r²SCAN+rVV10": {"on_each_member's_sign": {"agree": 3, "disagree": 0}, "on_each_pair's_order": {"agree": 3, "disagree": 0}, "mean_difference": -2.8, "mean_absolute_difference_as_percent_of_the_mean_size": 5.8, "mean_absolute_difference_in_changes_between_members_as_percent_of_their_mean_size": 11.4}, "LDA against r²SCAN+rVV10": {"on_each_member's_sign": {"agree": 3, "disagree": 0}, "on_each_pair's_order": {"agree": 3, "disagree": 0}, "mean_difference": -9.87, "mean_absolute_difference_as_percent_of_the_mean_size": 20.4, "mean_absolute_difference_in_changes_between_members_as_percent_of_their_mean_size": 13.7}, "HSE06 against r²SCAN+rVV10": {"on_each_member's_sign": {"agree": 3, "disagree": 0}, "on_each_pair's_order": {"agree": 3, "disagree": 0}, "mean_difference": -1.7, "mean_absolute_difference_as_percent_of_the_mean_size": 8.8, "mean_absolute_difference_in_changes_between_members_as_percent_of_their_mean_size": 22.6}, "r²SCAN against r²SCAN+rVV10": {"on_each_member's_sign": {"agree": 2, "disagree": 0}, "on_each_pair's_order": {"agree": 1, "disagree": 0}, "mean_difference": 0.7, "mean_absolute_difference_as_percent_of_the_mean_size": 3.8, "mean_absolute_difference_in_changes_between_members_as_percent_of_their_mean_size": 13.4}}}, {"quantity": "the polar phase's gap, in eV", "methods_and_checks": ["DFT, from structures that the learned potential PET-MAD proposed. Each semilocal functional has its own relaxations, and any other method is a single point on those of r²SCAN+rVV10. The gap counts a defect's level. The nearest checks against measurements follow. The HSE06 gap, against a film of Hf0.5Zr0.5O2: 6% too high on 1 value (mark 10%). This met our marks."], "members": [{"member": "Hf0.5Zr0.5O2", "r²SCAN+rVV10": 4.16, "r²SCAN": 4.17, "PBEsol": 3.66, "LDA": 3.65, "HSE06": 5.29}, {"member": "HfO2", "r²SCAN+rVV10": 4.18, "r²SCAN": 4.2, "PBEsol": 3.69, "LDA": 3.67, "HSE06": 5.33}, {"member": "ZrO2", "r²SCAN+rVV10": 4.11, "r²SCAN": 4.12, "PBEsol": 3.61, "LDA": 3.61, "HSE06": 5.22}], "agreement": {"margin": 0.03, "all methods": {"on_each_member's_sign": {"agree": 3, "disagree": 0}, "on_each_pair's_order": {"agree": 2, "disagree": 0, "too_close_to_tell": 1}}, "r²SCAN against r²SCAN+rVV10": {"on_each_member's_sign": {"agree": 3, "disagree": 0}, "on_each_pair's_order": {"agree": 2, "disagree": 0, "too_close_to_tell": 1}, "mean_difference": 0.0133, "mean_absolute_difference_as_percent_of_the_mean_size": 0.3, "mean_absolute_difference_in_changes_between_members_as_percent_of_their_mean_size": 14.3}, "PBEsol against r²SCAN+rVV10": {"on_each_member's_sign": {"agree": 3, "disagree": 0}, "on_each_pair's_order": {"agree": 2, "disagree": 0, "too_close_to_tell": 1}, "mean_difference": -0.497, "mean_absolute_difference_as_percent_of_the_mean_size": 12.0, "mean_absolute_difference_in_changes_between_members_as_percent_of_their_mean_size": 14.3}, "LDA against r²SCAN+rVV10": {"on_each_member's_sign": {"agree": 3, "disagree": 0}, "on_each_pair's_order": {"agree": 2, "disagree": 0, "too_close_to_tell": 1}, "mean_difference": -0.507, "mean_absolute_difference_as_percent_of_the_mean_size": 12.2, "mean_absolute_difference_in_changes_between_members_as_percent_of_their_mean_size": 14.3}, "HSE06 against r²SCAN+rVV10": {"on_each_member's_sign": {"agree": 3, "disagree": 0}, "on_each_pair's_order": {"agree": 2, "disagree": 0, "too_close_to_tell": 1}, "mean_difference": 1.13, "mean_absolute_difference_as_percent_of_the_mean_size": 27.2, "mean_absolute_difference_in_changes_between_members_as_percent_of_their_mean_size": 57.1}}}, {"quantity": "the barrier to uniform reversal by the tetragonal structure, in meV per formula unit", "methods_and_checks": ["DFT, from structures that the learned potential PET-MAD proposed. Each semilocal functional has its own relaxations, and any other method is a single point on those of r²SCAN+rVV10. A barrier is its top over the starting state, so it leaves out the larger climb from any lower structure on the way. Barriers have no measured values. The nearest checks against measurements follow, for r²SCAN+rVV10. The steepest slope of a uniform reversal's energy against its polarisation, on the route where it's least, against the coercive fields along c of (111) HfO2 films with Ce, Y or Zr: 7.7 times as large on 5 values (mark 50%). This missed our marks. Films switch by nuclei and moving walls."], "members": [{"member": "Hf0.5Zr0.5O2", "r²SCAN+rVV10": 58.4, "r²SCAN": 56.7, "PBEsol": 60.0, "LDA": 53.5, "HSE06": 53.6}, {"member": "HfO2", "r²SCAN+rVV10": 79.3, "r²SCAN": 79.0, "PBEsol": 75.2, "LDA": 74.5, "HSE06": 71.0}, {"member": "ZrO2", "r²SCAN+rVV10": 39.2, "r²SCAN": 37.4, "PBEsol": 39.2, "LDA": 37.2, "HSE06": 37.6}], "agreement": {"margin": 2.0, "all methods": {"on_each_member's_sign": {"agree": 3, "disagree": 0}, "on_each_pair's_order": {"agree": 3, "disagree": 0}}, "r²SCAN against r²SCAN+rVV10": {"on_each_member's_sign": {"agree": 3, "disagree": 0}, "on_each_pair's_order": {"agree": 3, "disagree": 0}, "mean_difference": -1.27, "mean_absolute_difference_as_percent_of_the_mean_size": 2.1, "mean_absolute_difference_in_changes_between_members_as_percent_of_their_mean_size": 3.7}, "PBEsol against r²SCAN+rVV10": {"on_each_member's_sign": {"agree": 3, "disagree": 0}, "on_each_pair's_order": {"agree": 3, "disagree": 0}, "mean_difference": -0.833, "mean_absolute_difference_as_percent_of_the_mean_size": 3.2, "mean_absolute_difference_in_changes_between_members_as_percent_of_their_mean_size": 14.2}, "LDA against r²SCAN+rVV10": {"on_each_member's_sign": {"agree": 3, "disagree": 0}, "on_each_pair's_order": {"agree": 3, "disagree": 0}, "mean_difference": -3.9, "mean_absolute_difference_as_percent_of_the_mean_size": 6.6, "mean_absolute_difference_in_changes_between_members_as_percent_of_their_mean_size": 7.2}, "HSE06 against r²SCAN+rVV10": {"on_each_member's_sign": {"agree": 3, "disagree": 0}, "on_each_pair's_order": {"agree": 3, "disagree": 0}, "mean_difference": -4.9, "mean_absolute_difference_as_percent_of_the_mean_size": 8.3, "mean_absolute_difference_in_changes_between_members_as_percent_of_their_mean_size": 16.7}}}, {"quantity": "the barrier to uniform reversal across the cation planes, in meV per formula unit", "methods_and_checks": ["DFT, from structures that the learned potential PET-MAD proposed. Each semilocal functional has its own relaxations, and any other method is a single point on those of r²SCAN+rVV10. A barrier is its top over the starting state, so it leaves out the larger climb from any lower structure on the way. Barriers have no measured values. The nearest checks against measurements follow, for r²SCAN+rVV10. The steepest slope of a uniform reversal's energy against its polarisation, on the route where it's least, against the coercive fields along c of (111) HfO2 films with Ce, Y or Zr: 7.7 times as large on 5 values (mark 50%). This missed our marks. Films switch by nuclei and moving walls."], "members": [{"member": "Hf0.5Zr0.5O2", "r²SCAN+rVV10": 144.3, "r²SCAN": 156.9, "PBEsol": 147.7, "LDA": 144.4, "HSE06": 175.7}, {"member": "HfO2", "r²SCAN+rVV10": 163.0, "r²SCAN": 176.3, "PBEsol": 164.9, "LDA": 161.3, "HSE06": 193.1}, {"member": "ZrO2", "r²SCAN+rVV10": 128.1, "r²SCAN": 140.7, "PBEsol": 133.2, "LDA": 129.5, "HSE06": 161.2}], "agreement": {"margin": 2.0, "all methods": {"on_each_member's_sign": {"agree": 3, "disagree": 0}, "on_each_pair's_order": {"agree": 3, "disagree": 0}}, "r²SCAN against r²SCAN+rVV10": {"on_each_member's_sign": {"agree": 3, "disagree": 0}, "on_each_pair's_order": {"agree": 3, "disagree": 0}, "mean_difference": 12.8, "mean_absolute_difference_as_percent_of_the_mean_size": 8.8, "mean_absolute_difference_in_changes_between_members_as_percent_of_their_mean_size": 2.0}, "PBEsol against r²SCAN+rVV10": {"on_each_member's_sign": {"agree": 3, "disagree": 0}, "on_each_pair's_order": {"agree": 3, "disagree": 0}, "mean_difference": 3.47, "mean_absolute_difference_as_percent_of_the_mean_size": 2.4, "mean_absolute_difference_in_changes_between_members_as_percent_of_their_mean_size": 9.2}, "LDA against r²SCAN+rVV10": {"on_each_member's_sign": {"agree": 3, "disagree": 0}, "on_each_pair's_order": {"agree": 3, "disagree": 0}, "mean_difference": -0.0667, "mean_absolute_difference_as_percent_of_the_mean_size": 0.7, "mean_absolute_difference_in_changes_between_members_as_percent_of_their_mean_size": 8.9}, "HSE06 against r²SCAN+rVV10": {"on_each_member's_sign": {"agree": 3, "disagree": 0}, "on_each_pair's_order": {"agree": 3, "disagree": 0}, "mean_difference": 31.5, "mean_absolute_difference_as_percent_of_the_mean_size": 21.7, "mean_absolute_difference_in_changes_between_members_as_percent_of_their_mean_size": 8.6}}}, {"quantity": "the barrier on the lowest free path found, in meV per formula unit", "methods_and_checks": ["DFT, from structures that the learned potential PET-MAD proposed. Each semilocal functional has its own relaxations, and any other method is a single point on those of r²SCAN+rVV10. A barrier is its top over the starting state, so it leaves out the larger climb from any lower structure on the way. On a free path the rows of atoms needn't reverse in step, so its barrier depends on the cell's size. The main method is r²SCAN+rVV10. The other methods have only the saddle that is highest in the main one. Barriers have no measured values. The nearest checks against measurements follow, for r²SCAN+rVV10. The steepest slope of a uniform reversal's energy against its polarisation, on the route where it's least, against the coercive fields along c of (111) HfO2 films with Ce, Y or Zr: 7.7 times as large on 5 values (mark 50%). This missed our marks. Films switch by nuclei and moving walls."], "members": [{"member": "Hf0.5Zr0.5O2", "r²SCAN+rVV10": 49.6, "r²SCAN": 54.3, "PBEsol": 49.8, "LDA": 49.3}, {"member": "HfO2", "r²SCAN+rVV10": 56.0, "PBEsol": 54.9, "LDA": 54.5}, {"member": "ZrO2", "r²SCAN+rVV10": 35.0, "r²SCAN": 32.6, "PBEsol": 35.4, "LDA": 31.8, "HSE06": 33.4}]}, {"quantity": "the polarisation that reverses by the tetragonal structure, in μC/cm²", "methods_and_checks": ["DFT, from structures that the learned potential PET-MAD proposed. Each semilocal functional has its own relaxations, and any other method is a single point on those of r²SCAN+rVV10. The nearest checks against measurements follow, for r²SCAN+rVV10. The polarisation by the tetragonal route, against spontaneous ones inferred from Y-doped HfO2 films: 12% off on 3 values (mark 20%). This met our marks. That polarisation, against √3 times the remanent one of (111) HfO2 films with Ce, Y or Zr: 2.1 times as large on 5 values (mark 20%); the changes are 46% off; 2 of 2 go the right way. This missed our marks. A remanent value counts only the part of a film that is polar and switches."], "members": [{"member": "Hf0.5Zr0.5O2", "r²SCAN+rVV10": 53.7, "r²SCAN": 51.6, "PBEsol": 54.3, "LDA": 56.7}, {"member": "HfO2", "r²SCAN+rVV10": 54.0, "r²SCAN": 51.8, "PBEsol": 54.3, "LDA": 56.8}, {"member": "ZrO2", "r²SCAN+rVV10": 53.4, "r²SCAN": 51.2, "PBEsol": 54.2, "LDA": 56.5}], "agreement": {"margin": 0.3, "all methods": {"on_each_member's_sign": {"agree": 3, "disagree": 0}, "on_each_pair's_order": {"agree": 0, "disagree": 0, "too_close_to_tell": 3}}, "r²SCAN against r²SCAN+rVV10": {"on_each_member's_sign": {"agree": 3, "disagree": 0}, "on_each_pair's_order": {"agree": 1, "disagree": 0, "too_close_to_tell": 2}, "mean_difference": -2.17, "mean_absolute_difference_as_percent_of_the_mean_size": 4.0, "mean_absolute_difference_in_changes_between_members_as_percent_of_their_mean_size": 16.7}, "PBEsol against r²SCAN+rVV10": {"on_each_member's_sign": {"agree": 3, "disagree": 0}, "on_each_pair's_order": {"agree": 0, "disagree": 0, "too_close_to_tell": 3}, "mean_difference": 0.567, "mean_absolute_difference_as_percent_of_the_mean_size": 1.1, "mean_absolute_difference_in_changes_between_members_as_percent_of_their_mean_size": 83.3}, "LDA against r²SCAN+rVV10": {"on_each_member's_sign": {"agree": 3, "disagree": 0}, "on_each_pair's_order": {"agree": 0, "disagree": 0, "too_close_to_tell": 3}, "mean_difference": 2.97, "mean_absolute_difference_as_percent_of_the_mean_size": 5.5, "mean_absolute_difference_in_changes_between_members_as_percent_of_their_mean_size": 50.0}}}, {"quantity": "the polarisation that reverses across the cation planes, in μC/cm²", "methods_and_checks": ["DFT, from structures that the learned potential PET-MAD proposed. Each semilocal functional has its own relaxations, and any other method is a single point on those of r²SCAN+rVV10. The nearest checks against measurements follow, for r²SCAN+rVV10. The polarisation by the tetragonal route, against spontaneous ones inferred from Y-doped HfO2 films: 12% off on 3 values (mark 20%). This met our marks. That polarisation, against √3 times the remanent one of (111) HfO2 films with Ce, Y or Zr: 2.1 times as large on 5 values (mark 20%); the changes are 46% off; 2 of 2 go the right way. This missed our marks. A remanent value counts only the part of a film that is polar and switches."], "members": [{"member": "Hf0.5Zr0.5O2", "r²SCAN+rVV10": 68.1, "r²SCAN": 69.5, "PBEsol": 67.7, "LDA": 67.3}, {"member": "HfO2", "r²SCAN+rVV10": 68.6, "r²SCAN": 70.1, "PBEsol": 68.4, "LDA": 68.0}, {"member": "ZrO2", "r²SCAN+rVV10": 67.5, "r²SCAN": 69.0, "PBEsol": 67.2, "LDA": 66.9}], "agreement": {"margin": 0.3, "all methods": {"on_each_member's_sign": {"agree": 3, "disagree": 0}, "on_each_pair's_order": {"agree": 3, "disagree": 0}}, "r²SCAN against r²SCAN+rVV10": {"on_each_member's_sign": {"agree": 3, "disagree": 0}, "on_each_pair's_order": {"agree": 3, "disagree": 0}, "mean_difference": 1.47, "mean_absolute_difference_as_percent_of_the_mean_size": 2.2, "mean_absolute_difference_in_changes_between_members_as_percent_of_their_mean_size": 9.1}, "PBEsol against r²SCAN+rVV10": {"on_each_member's_sign": {"agree": 3, "disagree": 0}, "on_each_pair's_order": {"agree": 3, "disagree": 0}, "mean_difference": -0.3, "mean_absolute_difference_as_percent_of_the_mean_size": 0.4, "mean_absolute_difference_in_changes_between_members_as_percent_of_their_mean_size": 18.2}, "LDA against r²SCAN+rVV10": {"on_each_member's_sign": {"agree": 3, "disagree": 0}, "on_each_pair's_order": {"agree": 3, "disagree": 0}, "mean_difference": -0.667, "mean_absolute_difference_as_percent_of_the_mean_size": 1.0, "mean_absolute_difference_in_changes_between_members_as_percent_of_their_mean_size": 18.2}}}]}